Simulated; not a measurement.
{"formula": "MgBeSn2As4", "space_group": "I-4", "property": "band gap under pressure", "method": {"name": "r²SCAN+rVV10, from cells of slightly less and more volume with the shape and atoms relaxed, at 0 K", "program": "dft", "known_error": "In our tests of r²SCAN on nine mostly stiff crystals without moments, the gap's dE/d ln V was on average 1.0 eV from the measured one and its dE/dP 7 meV per GPa, though a soft crystal's error per GPa can be many times that."}, "notes": ["The slopes leave out spin–orbit coupling, which can change them.", "The remaining notes are on the crystal's structure and ground state.", "With spin–orbit coupling a gap in r²SCAN+rVV10 is usually too narrow, so it needn't be nearer the real one than the gap without."], "caution": "The crystal's structure or ground state is in some doubt; see the notes after the results.", "values": {"gap_slope_with_pressure_meV_per_GPa": null, "gap_slope_with_log_volume_eV": null, "least_direct_gap_slope_with_log_volume_eV": -3.35, "hydrostatic_bulk_modulus_GPa": 61.9}, "structure": {"cell": {"a": 5.787, "c": 11.729}, "sites": [["Mg", "2a", 0, 0, 0], ["Be", "2c", 0, 0.5, 0.25], ["Sn", "2b", 0, 0, 0.5], ["Sn", "2d", 0, 0.5, 0.75], ["As", "8g", 0.2217, 0.273, 0.1341]], "relaxed_in": "r²SCAN+rVV10", "starting_structure": "a calculated one from the Open Quantum Materials Database"}, "ground_state": {"method": "r²SCAN+rVV10", "program": "dft", "energy_above_hull_meV_per_atom": 23, "band_gap_eV": 0.92, "band_gap_with_spin_orbit_eV": 0.82, "magnetic_order": "none"}, "notes_on_the_results": {"notes": ["With 2% less and more volume (steps of 0.02 in ln V), and the shape and atoms relaxed, the pressure changes by +1.29 and −1.18 GPa, which is a bulk modulus of 61.9 GPa. Each 1% of volume changes a by 0.36% and c by 0.29%.", "The r²SCAN+rVV10 gap changes by +50 meV when squeezed and by −68 meV when stretched. Those make no single slope, as the bottom of the conduction bands moves to another k-point when squeezed. The squeezed side alone gives a dE/d ln V of −2.50 eV and the stretched side −3.42, and neither counts as a result.", "The least direct gap changes by +66 meV when squeezed and by −68 meV when stretched, so its dE/d ln V is −3.35 eV and its dE/dP is 54.2 meV per GPa.", "The remaining notes are on the crystal's structure and ground state.", "At its size, the gap in r²SCAN+rVV10 is typically 20 to 40% too narrow, by our tests, and can be under half the real one."]}, "run_times": {"this_property": ["r²SCAN+rVV10 relaxation in a fixed cell, 5 runs (8 atoms, 200 k-points): from 6 s to 9 s (both of those: 2 steps) on 16 vCPUs (AMD EPYC), summing to 38 s.", "r²SCAN+rVV10 single point with band energies, 3 runs (8 atoms, 128 k-points, bands at 44 k-points): 17 to 20 s each on 4 vCPUs (AMD EPYC), summing to 57 s.", "Together these used 14 vCPU-minutes."]}}